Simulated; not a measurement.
{"material": "amorphous Ge₄₀Sb₁₁S₄₉", "family": "chalcogenide glasses", "design": {"Ge": 40, "As": 0, "Sb": 11, "Si": 0, "Ga": 0, "chalcogens": {"S": 100}}, "nominal_atomic_percent": {"Ge": 40, "Sb": 11, "S": 49.0}, "method": "A learned potential (a NEP fitted to r²SCAN-D3) cooled 16 melts of about 400 atoms from 1400 K at 0.5 K/ps in LAMMPS. The melts were cooled under 0.1 GPa, which was then released. The densities and neighbours are the potential's, at 300 K, over the 16 that stayed amorphous. The mean coordination counts an atom's neighbours, which lie within 1.18 times the sum of the covalent radii. The neighbours are counted in the same way. The rest are means over small cells, which the potential quenched faster. r²SCAN-D3 in the DFT code relaxed the atoms without spin, in a cell whose volume the potential had set, and HSE06 was run on the result. A gap lies between a cell's highest filled and lowest empty levels at Γ. The gap without tail states leaves about four orbitals per hundred atoms out of each band. The formation energy is from the elements' crystals, with no correction. The quench is many orders of magnitude faster than any real melt's, and the glass has no hydrogen or pores, so a deposited film may be denser or lighter. This composition may crystallise or unmix when it is really melted. In tests r²SCAN-D3 lowered the potential's resting cells by 20 to 75 meV/atom, so the potential's structures are approximate.", "check_against_measurements": {"summary": "This method's density was compared with 44 bulk chalcogenide glasses. It was 5% low on average and 12% low at worst, and a change between any two was off by 4.4% (root mean square). Between like glasses of one series it did no better than keeping the volume of an atom constant. The error follows the composition, for a reason that is unchecked. Ge–As–Se glasses with at most 25% Ge and at least 60% Se were 6 to 10% too light and GeS₂ 12%, while selenides with 33 to 40% Ge were within 2%, glasses with Ga within about 3%, and tellurides 0 to 5% too light. The number density is the same quantity over the known mean mass, so it has the same errors. No deposited film was compared, and nor was any gap, formation energy or coordination number.", "properties": {"density": {"bar": "met", "least_change_taken_as_resolved": "13%"}, "number density": {"bar": "met", "least_change_taken_as_resolved": "13%"}}}, "density_g_per_cm3": {"mean": 3.76, "standard_error": 0.007}, "atoms_per_nm3": {"mean": 38.941, "standard_error": 0.069}, "mean_coordination": {"mean": 2.902, "standard_error": 0.005}, "formation_energy_ev_per_atom": {"mean": -0.16, "standard_error": 0.003}, "r2scan_gap_ev": {"mean": 0.744, "standard_error": 0.108}, "r2scan_gap_without_tail_states_ev": {"mean": 1.59, "standard_error": 0.051}, "hse06_gap_ev": {"mean": 1.068, "standard_error": 0.118}, "hse06_gap_without_tail_states_ev": {"mean": 2.008, "standard_error": 0.056}, "each_glass_density_g_per_cm3": [3.771, 3.771, 3.744, 3.784, 3.749, 3.748, 3.767, 3.768, 3.763, 3.833, 3.757, 3.744, 3.761, 3.715, 3.771, 3.72], "neighbours": {"Ge": {"Ge": {"number": 0.982, "distance_angstrom": 2.547}, "Sb": {"number": 0.323, "distance_angstrom": 2.741}, "S": {"number": 2.373, "distance_angstrom": 2.315}}, "Sb": {"Ge": {"number": 1.173, "distance_angstrom": 2.741}, "Sb": {"number": 0.707, "distance_angstrom": 2.941}, "S": {"number": 1.25, "distance_angstrom": 2.524}}, "S": {"Ge": {"number": 1.937, "distance_angstrom": 2.315}, "Sb": {"number": 0.281, "distance_angstrom": 2.524}}}, "small_cells": {"asked": 6, "relaxed": 6, "with_hse06": 6, "whose_relaxation_ended_early": 0, "with_crystalline_order": 0}, "run_times": ["a learned potential's quench at 0.5 K/ps in LAMMPS, 4 melts to a run, 4 runs (400 atoms): 6,328 to 6,832 s each on 4 vCPUs (AMD EPYC).", "a learned potential's quench of 6 small cells in LAMMPS (79 atoms): 219 s on 4 vCPUs (AMD EPYC).", "r²SCAN-D3 relaxation, 6 runs (77 to 82 atoms): 95 to 234 s each on 16 vCPUs (Intel Xeon).", "r²SCAN-D3 single point, 6 runs (77 to 82 atoms): 8 to 20 s each on 16 vCPUs (Intel Xeon).", "HSE06 single point, 6 runs (77 to 82 atoms): 19 to 39 s each on 16 vCPUs (Intel Xeon)."]}